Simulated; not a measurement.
{"material": "amorphous In₅₈Zn₄₂ oxide", "family": "amorphous oxide semiconductors", "design": {"base": "In", "second": "Zn", "second_percent": 42, "third": null, "third_percent": 0, "fourth": null, "fourth_percent": 0}, "nominal_atomic_percent": {"In": 25.33, "O": 56.33, "Zn": 18.34}, "method": "One cell of this glass, which learned potentials quenched from the melt and DFT then relaxed. One cell's values scatter about the glass's. Springs kept the hot anions from pairing. So fast a quench leaves more disorder than a real glass has, and the composition may really crystallise or unmix. VASP then calculated the cells in r²SCAN+rVV10 at one k-point, without spin. A cell counts as relaxed if no force is over 0.15 eV/Å. A learned potential proposes how the ions follow a strain or a field, and directions in which it slides are pinned. That can leave one cell's modulus a fifth too high. The moduli are Voigt's averages, an upper bound. Neighbours are counted within 1.32 times the cation's usual distance to its three nearest anions, and their means are over the cations. The mean bond length averages each kind of bond's median. The formation energy is from the elements' crystals and molecules, whose runs had their own cutoff and k-meshes, with no correction. The electrons' responses are plain r²SCAN's. ε∞ is from our DFT code, by perturbation theory on a 3×3×3 mesh, with the cells as VASP had relaxed them. The ions' part of κ is VASP's, with Born charges from a finite field at one k-point. The spectrum is VASP's, of independent electrons on a 3×3×3 mesh, with the empty bands raised by HSE06's shift. Tauc's line is fitted where α is 30,000 to 200,000 per cm, and no gap is given where it ends well below the cells' lowest transitions. The index is at 633 nm, from our DFT code's ε∞, with that spectrum's dispersion.", "check_against_measurements": {"summary": "Against measurements on dense films and bulk glasses of oxides and oxynitrides, this method's mean error, and its root-mean-square error in a change, were: density 1% low and 5% (45 cases); Young's modulus 18% low and 21% (29 cases); index 1% high and 3% (34 cases); dielectric constant κ 3% low and 37% (76 cases); Tauc gap 13% low and 23% (31 cases, and 1 with no value). Over amorphous materials of all sorts, they were 1% high and 2% for 50 bond lengths, and 1% high and 13% for 53 coordination numbers. No formation energy or thermal conductivity was compared. Those cases had ε∞ from VASP's finite field at one k-point, so the index and κ with our DFT code's ε∞ haven't been compared with measurements.", "properties": {"density": {"bar": "met", "least_change_taken_as_resolved": "12%"}, "Young's modulus": {"bar": "missed, with an error in a change of 21% (23% among films), against a bar of 11% and 64% for predicting no change", "least_change_taken_as_resolved": "26%"}, "refractive index": {"bar": "missed, with an error in a change of 4.1% among films, against a bar of 3.5% and 19% for predicting no change", "least_change_taken_as_resolved": "7%"}, "dielectric constant κ": {"bar": "missed, with an error in a change of 37% (45% among films), against a bar of 15% and 90% for predicting no change", "least_change_taken_as_resolved": "57%"}, "mean bond length": {"bar": "missed, with an error in a change of 2.7% among films, against a bar of 2% and 22% for predicting no change", "least_change_taken_as_resolved": "4%"}, "mean coordination number": {"bar": "missed, with an error in a change of 13% (15% among films), against a bar of 10% and 69% for predicting no change", "least_change_taken_as_resolved": "17%"}}}, "atoms_in_the_cell": {"In": 26, "O": 58, "Zn": 19}, "density_g_per_cm3": 6.639, "youngs_modulus_gpa": 117.728, "mean_coordination": 5.044, "mean_bond_length_angstrom": 2.103, "formation_energy_ev_per_atom": -1.702, "static_dielectric_constant": 14.156, "refractive_index": 2.237, "bulk_modulus_gpa": 120.795, "shear_modulus_gpa": 44.008, "electronic_dielectric_constant": 4.612, "hse06_gap_between_levels_at_gamma_ev": 2.096, "failures": [], "structure_from_the_learned_potential": {"cubic_cell_side_angstrom": 10.899, "positions_angstrom": {"In": [[6.498, 1.132, 9.899], [9.532, 5.292, 0.047], [4.155, 3.538, 8.007], [9.402, 5.228, 6.652], [6.696, 4.564, 9.694], [2.253, 0.511, 9.084], [3.351, 8.499, 3.698], [3.459, 0.556, 5.979], [3.815, 5.611, 2.105], [8.54, 8.225, 3.331], [2.289, 5.512, 5.011], [9.093, 9.964, 0.846], [0.728, 10.025, 6.658], [9.622, 10.794, 8.858], [7.857, 2.501, 1.741], [3.981, 6.326, 9.811], [7.621, 2.072, 6.766], [2.643, 2.767, 3.25], [0.867, 7.591, 1.902], [6.551, 6.97, 1.031], [2.749, 0.101, 1.438], [0.274, 2.103, 0.815], [1.104, 2.514, 6.497], [1.141, 8.141, 9.826], [3.616, 8.3, 6.867], [1.328, 5.4, 8.087]], "O": [[2.785, 10.119, 7.528], [5.099, 7.162, 2.698], [2.403, 9.776, 10.482], [5.696, 8.201, 7.354], [10.779, 3.816, 7.563], [1.835, 8.648, 5.469], [2.325, 6.82, 0.336], [7.533, 10.711, 6.445], [7.477, 8.826, 1.609], [8.086, 4.049, 7.913], [2.638, 3.977, 1.451], [2.24, 1.634, 10.793], [8.238, 1.491, 8.742], [10.504, 8.41, 0.455], [4.39, 9.714, 1.858], [10.72, 6.343, 9.358], [2.766, 4.543, 9.507], [5.37, 7.85, 10.332], [3.907, 6.967, 5.309], [9.246, 1.825, 5.469], [2.918, 1.879, 7.588], [10.839, 3.654, 10.369], [8.199, 9.361, 9.557], [6.795, 0.253, 3.703], [5.182, 10.563, 9.519], [2.659, 4.376, 6.728], [7.295, 0.678, 0.878], [8.099, 3.599, 10.875], [1.348, 0.672, 5.286], [4.174, 1.703, 1.869], [0.052, 5.565, 1.492], [6.617, 3.226, 3.205], [10.176, 0.53, 10.795], [1.298, 1.287, 2.473], [7.12, 8.265, 4.805], [1.746, 9.454, 2.638], [10.374, 7.343, 3.526], [3.837, 4.468, 3.901], [2.254, 6.664, 3.188], [8.002, 6.159, 2.466], [10.769, 9.058, 8.392], [9.187, 4.667, 4.648], [4.045, 1.943, 4.618], [6.357, 5.305, 5.433], [8.376, 6.995, 7.289], [5.305, 5.358, 8.356], [0.466, 6.123, 6.203], [9.863, 9.369, 5.612], [5.272, 2.832, 9.808], [0.378, 0.885, 7.966], [1.099, 3.53, 4.554], [9.572, 10.233, 2.995], [4.332, 9.763, 5.125], [2.577, 7.227, 8.422], [5.22, 5.31, 0.456], [5.641, 2.622, 6.696], [9.792, 2.793, 2.306], [7.881, 6.349, 10.264]], "Zn": [[1.494, 4.885, 0.171], [3.818, 2.873, 0.284], [8.717, 0.133, 4.659], [6.329, 9.025, 8.957], [8.197, 8.778, 6.49], [4.295, 9.334, 10.808], [6.206, 10.277, 2.06], [6.19, 10.021, 5.23], [5.143, 3.719, 5.14], [0.145, 7.761, 5.26], [0.527, 10.711, 3.59], [7.389, 4.876, 3.835], [9.536, 3.084, 8.981], [9.116, 7.612, 9.069], [10.132, 2.952, 4.195], [5.698, 6.905, 4.536], [5.467, 1.618, 3.323], [9.943, 5.465, 3.087], [6.429, 6.392, 7.105]]}}, "structure_relaxed_by_dft": {"cubic_cell_side_angstrom": 10.884, "positions_angstrom": {"In": [[6.489, 1.132, 9.884], [9.508, 5.284, 0.074], [4.151, 3.538, 7.99], [9.377, 5.216, 6.65], [6.692, 4.558, 9.675], [2.253, 0.517, 9.071], [3.359, 8.494, 3.682], [3.466, 0.564, 5.978], [3.798, 5.613, 2.092], [8.534, 8.215, 3.318], [2.29, 5.508, 5.004], [9.064, 9.957, 0.831], [0.734, 10.015, 6.64], [9.606, 10.788, 8.831], [7.842, 2.482, 1.747], [3.976, 6.321, 9.795], [7.611, 2.068, 6.751], [2.641, 2.766, 3.242], [0.866, 7.589, 1.903], [6.544, 6.953, 1.032], [2.734, 0.103, 1.436], [0.274, 2.108, 0.81], [1.093, 2.511, 6.486], [1.131, 8.131, 9.808], [3.609, 8.288, 6.857], [1.316, 5.389, 8.08]], "O": [[2.782, 10.106, 7.52], [5.096, 7.159, 2.689], [2.388, 9.764, 10.468], [5.687, 8.203, 7.335], [10.756, 3.805, 7.554], [1.837, 8.63, 5.459], [2.34, 6.822, 0.345], [7.526, 10.695, 6.461], [7.466, 8.803, 1.601], [8.056, 4.048, 7.905], [2.624, 3.968, 1.448], [2.237, 1.636, 10.776], [8.231, 1.496, 8.729], [10.485, 8.405, 0.454], [4.37, 9.695, 1.861], [10.711, 6.33, 9.362], [2.766, 4.536, 9.49], [5.367, 7.839, 10.318], [3.909, 6.953, 5.306], [9.245, 1.812, 5.468], [2.91, 1.885, 7.578], [10.819, 3.658, 10.36], [8.188, 9.364, 9.554], [6.79, 0.234, 3.702], [5.165, 10.556, 9.496], [2.654, 4.378, 6.721], [7.285, 0.663, 0.875], [8.08, 3.591, 10.874], [1.355, 0.679, 5.274], [4.168, 1.694, 1.86], [0.062, 5.567, 1.496], [6.604, 3.208, 3.212], [10.164, 0.535, 10.771], [1.284, 1.293, 2.471], [7.13, 8.243, 4.807], [1.739, 9.446, 2.637], [10.361, 7.337, 3.522], [3.837, 4.47, 3.887], [2.25, 6.66, 3.188], [8.006, 6.137, 2.449], [10.75, 9.049, 8.369], [9.182, 4.652, 4.649], [4.035, 1.937, 4.605], [6.367, 5.289, 5.428], [8.366, 6.984, 7.292], [5.293, 5.36, 8.345], [0.456, 6.107, 6.199], [9.854, 9.37, 5.594], [5.266, 2.832, 9.786], [0.378, 0.889, 7.949], [1.106, 3.538, 4.546], [9.551, 10.225, 2.975], [4.323, 9.756, 5.117], [2.567, 7.221, 8.411], [5.215, 5.296, 0.457], [5.627, 2.605, 6.687], [9.775, 2.811, 2.294], [7.869, 6.343, 10.253]], "Zn": [[1.489, 4.885, 0.165], [3.816, 2.884, 0.275], [8.697, 0.121, 4.649], [6.328, 9.011, 8.944], [8.2, 8.761, 6.493], [4.283, 9.321, 10.784], [6.192, 10.243, 2.054], [6.183, 9.986, 5.243], [5.145, 3.708, 5.119], [0.139, 7.743, 5.262], [0.514, 10.701, 3.586], [7.389, 4.862, 3.826], [9.519, 3.079, 8.979], [9.101, 7.603, 9.072], [10.133, 2.935, 4.183], [5.698, 6.889, 4.526], [5.455, 1.587, 3.321], [9.955, 5.449, 3.103], [6.416, 6.388, 7.092]]}}, "run_times": ["melt and quench on the learned potential PET-MAD-S 1.6 (101 atoms): 3,368 s on 16 vCPUs (AMD EPYC).", "r²SCAN response to a field in our DFT code, 4 runs (101 to 103 atoms): 28 to 36 s each on one H100."]}